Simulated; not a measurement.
{"formula": "MnSeS", "space_group": "R3m", "property": "band gap and magnetic moments under pressure", "method": {"name": "r²SCAN+rVV10, from cells of slightly less and more volume with the shape and atoms relaxed, at 0 K", "program": "dft", "known_error": "In our tests of r²SCAN on nine mostly stiff crystals without moments, the gap's dE/d ln V was on average 1.0 eV from the measured one and its dE/dP 7 meV per GPa, though a soft crystal's error per GPa can be many times that, and those tests say nothing of a magnet's slopes."}, "notes": ["Its molecules, chains or layers are only weakly bound to one another, so the modulus, and any slope per GPa, is rough.", "The remaining notes are on the crystal's structure and ground state.", "A non-collinear magnetic order, of which none was calculated, may be lower.", "r²SCAN+rVV10 can choose the wrong magnetic order, or give one to a crystal that really has none."], "caution": "The crystal's structure or ground state is in some doubt; see the notes after the results.", "values": {"gap_slope_with_pressure_meV_per_GPa": -63.5, "gap_slope_with_log_volume_eV": 1.91, "least_direct_gap_slope_with_log_volume_eV": 1.04, "log_moment_slope_with_log_volume": 0.27, "hydrostatic_bulk_modulus_GPa": 30.0}, "structure": {"cell": {"a": 3.421, "c": 17.693}, "sites": [["Mn", "3a", 0, 0, 0], ["Se", "3a", 0, 0, 0.2501], ["S", "3a", 0, 0, 0.7381]], "relaxed_in": "r²SCAN+rVV10", "starting_structure": "a calculated one from the Alexandria database"}, "ground_state": {"method": "r²SCAN+rVV10", "program": "dft", "energy_above_hull_meV_per_atom": 8, "band_gap_eV": 0.16, "magnetic_order": "antiferromagnetic"}, "notes_on_the_results": {"notes": ["With 1% less and more volume (steps of 0.01 in ln V), and the shape and atoms relaxed, in the same magnetic order, the pressure changes by +0.32 and −0.28 GPa, which is a bulk modulus of 30.0 GPa. Each 1% of volume changes a by 0.14% and c by 0.71%.", "The r²SCAN+rVV10 gap changes by −19 meV when squeezed and by +19 meV when stretched, so dE/d ln V is 1.91 eV and dE/dP is −63.5 meV per GPa.", "The least direct gap changes by −11 meV when squeezed and by +10 meV when stretched, so its dE/d ln V is 1.04 eV and its dE/dP is −34.6 meV per GPa.", "The integral of the spin density's size, which is 1.22 μB per atom, changes by −0.28% when squeezed and by +0.26% when stretched, so d ln m/d ln V is 0.27.", "The remaining notes are on the crystal's structure and ground state.", "The crystal's relaxation began in space group Cm with 3 atoms in the primitive cell, and ended within 0.03 Å of the higher symmetry of space group R3m.", "In its magnetic order, a distortion strains the crystal by up to 0.4% and shifts atoms by up to 0.02 Å, which is averaged out in the structure that is given.", "Calculated moments can open a gap as narrow as this crystal's in one that is really a metal, as r²SCAN's do in TaSe₂, though a real gap may also be wider."]}, "run_times": {"this_property": ["r²SCAN+rVV10 relaxation in a fixed cell, 11 runs (12 atoms, 180 k-points, spin-polarised): from 32 s (1 step) to 74 s (5 steps) on 16 vCPUs (AMD EPYC), summing to 9.6 min.", "r²SCAN+rVV10 single point with band energies, 3 runs (12 atoms, 180 k-points, bands at 323 k-points, spin-polarised): 46 to 77 s each on 16 vCPUs (AMD EPYC), summing to 3.2 min.", "Together these used 3.4 vCPU-hours."]}}